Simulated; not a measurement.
{"formula": "Nd3CoGaSe7", "space_group": "P6_3", "property": "relaxed structure and formation energy", "method": {"name": "r²SCAN", "program": "our DFT code", "known_error": "On compounds of trivalent lanthanides with 4f in the core in our tests, it missed measured volumes by 1.5% and five formation enthalpies by 0.1 eV per atom on average. Its competing phases and elements may have used any of our builds. Put on one zero, their energies agreed within 0.13 meV per atom in nine of ten, but about one magnetic run in fifty ended in another state."}, "notes": ["A learned potential took the relaxation's first steps, and DFT finished it. No distortion of lower symmetry was looked for, except any that an order of spins or orbitals brings, so the crystal may be unstable against one.", "The hull is built from a list of measured and predicted phases of these elements, in the same method. Most of those were relaxed by a learned potential and then loosely by DFT, which in a few left the potential's cell as it was.", "A label such as Se1 counts that element's sites, in the structure's order.", "Our list of phases has no other structure of this formula, so none was compared.", "Nd is calculated as trivalent, with its 4f electrons held in the core, so their moment and levels are left out. Its PAW file is pslibrary's, regenerated with an added f projector that was set by agreement with VASP.", "Holding 4f in the core leaves false steps in formation energy from one lanthanide to the next. The energy above the hull mostly cancels these steps. A frozen 4f shell overstates the lanthanides' contraction. In our r²SCAN tests against measured cells, insulators' volumes were typically 2% too large with Pr or Nd and 1 to 2% too small with Dy to Tm, against 0.5% too large with Y, La or Lu.", "r²SCAN can choose the wrong magnetic order, or give one to a crystal that really has none."], "caution": "Some of these results are doubtful; see the notes after them.", "values": {"formation_energy_eV_per_atom": -1.574, "energy_above_hull_meV_per_atom": 12, "band_gap_eV": 0.94, "gap_is_direct": false, "least_direct_gap_eV": 0.97, "density_g_per_cm3": 6.19, "volume_Å3_per_atom": 24.91, "magnetic_order_without_4f_moments": "antiferromagnetic", "kind_of_order_is_decided_in_this_method": true, "net_moment_without_4f_moments_μB_per_formula_unit": 0.0, "dimensions_of_bonding": 3, "is_polar": true, "nearest_neighbours_Å": {"Ga–Se": 2.38, "Co–Se": 2.6, "Nd–Se": 2.96}, "neighbours": {"Nd": "7 Se at 2.96 to 3.25 Å [2 more Se at 4.01 to 4.05 Å]", "Co": "6 Se (3 at 2.60 and 3 at 2.70 Å) [CoSe₆ octahedron, angles 84 to 94°]", "Ga": "4 Se (1 at 2.38 and 3 at 2.40 Å) [GaSe₄ tetrahedron, angles 105 to 113°]", "Se1": "1 Ga at 2.38 Å and 3 Nd at 2.96 Å", "Se2": "1 Ga at 2.40 Å and 3 Nd (1 at 2.98, 1 at 3.04 and 1 at 3.25 Å)", "Se3": "2 Co at 2.60 and 2.70 Å and 3 Nd (1 at 2.97, 1 at 3.00 and 1 at 3.02 Å)"}, "shortest_distances_of_other_pairs_Å": {"Co–Co": 3.26, "Nd–Co": 3.56, "Nd–Ga": 3.78}, "lowest_mixture_of_other_formulas": [{"formula": "Nd2Se3", "space_group": "Pnma", "share_of_atoms": 0.625, "formation_energy_eV_per_atom": -2.213, "structure_is_by_analogy": true}, {"formula": "CoGa2Se4", "space_group": "I-4", "share_of_atoms": 0.292, "formation_energy_eV_per_atom": -0.609, "structure_is_by_analogy": true}, {"formula": "CoSe", "space_group": "F-43m", "share_of_atoms": 0.083, "formation_energy_eV_per_atom": -0.304, "structure_is_by_analogy": true}], "energy_above_that_mixture_meV_per_atom": 12}, "structure": {"cell": {"a": 10.293, "c": 6.517}, "sites": [["Nd", "6c", 0.1589, 0.3762, 0], ["Co", "2a", 0, 0, 0.1796], ["Ga", "2b", "1/3", "2/3", 0.5809], ["Se", "2b", "1/3", "2/3", 0.2155], ["Se", "6c", 0.0875, 0.5647, 0.7271], ["Se", "6c", 0.1012, 0.2334, 0.4165]], "relaxed_in": "r²SCAN", "before_relaxation": {"source": "a calculated one from the Materials Project", "space_group": "P6_3", "cell": {"a": 10.303, "c": 6.465}, "sites": [["Nd", "6c", 0.1566, 0.3729, 0], ["Co", "2a", 0, 0, 0.1881], ["Ga", "2b", "1/3", "2/3", 0.58], ["Se", "2b", "1/3", "2/3", 0.2093], ["Se", "6c", 0.0849, 0.5643, 0.7273], ["Se", "6c", 0.0988, 0.231, 0.4265]]}}, "notes_on_the_results": {"notes": ["Through its 7 Se, Nd shares a face with 1 Co, edges with 4 Nd, 1 Co and 1 Ga, and corners with 6 Nd, 1 Co and 2 Ga. Through its 6 Se, Co shares faces with 3 Nd and 2 Co, edges with 3 Nd, and corners with 3 Nd. Through its 4 Se, Ga shares edges with 3 Nd, and corners with 6 Nd.", "The formation energy is relative to double hcp Nd, ferromagnetic fcc Co (lower in r²SCAN than its usual form), α-Ga and trigonal Se.", "The relaxed crystal is itself among the listed phases, one from the Materials Project, and the Materials Project or the COD lists a sample in its space group.", "A distortion to a lower symmetry shifts atoms by up to 0.05 Å, which is averaged out in the structure that is given. Before that averaging, Co has 6 Se at 2.59 to 2.73 Å.", "The band gap is indirect, from a point near k = (0.18, 0, 0.32) to L. The least direct gap lies at A. Here k is in the reciprocal axes of the conventional cell.", "Without a U, the gap in r²SCAN of a compound with moments on an open d shell can be several times too narrow."]}, "run_times": {"relaxation_and_ground_state": ["The learned potential PET-OMat, first guess at the structure, which DFT may not use (24 atoms): 13 s on 4 vCPUs (AMD EPYC).", "Our DFT code, r²SCAN single point, 2 runs (24 atoms): 25 s (45 k-points, light settings) and 81 s (36 k-points, spin-polarised) on 4 vCPUs (AMD EPYC).", "Our DFT code, r²SCAN single point, 17 runs (spin-polarised): from 18 s (24 atoms, 45 k-points, light settings) to 4.2 min (48 atoms, 48 k-points) on 16 vCPUs (AMD EPYC), summing to 30 min.", "Our DFT code, r²SCAN relaxation, 2 runs (spin-polarised): 59 s (24 atoms, 45 k-points, 7 steps) and 3.0 min (48 atoms, 18 k-points, 6 steps) on 16 vCPUs (AMD EPYC).", "Our DFT code, r²SCAN single point with band energies, 3 runs (24 atoms, 72 k-points, spin-polarised): from 2.8 min (bands at 30 k-points) to 4.7 min (bands at 102 k-points) on 16 vCPUs (AMD EPYC), summing to 11 min.", "Together these used 12 vCPU-hours."]}}